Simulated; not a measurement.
{"material": "amorphous Si₀.₇B₀.₃O₁.₈₅ on monolayer WSe₂", "family": "amorphous insulators on monolayer channels", "design": {"channel": "WSe2", "host": "Si", "guest": "B", "share": 0.3, "nitrogen": 0}, "what": "one periodic stack of amorphous Si₀.₇B₀.₃O₁.₈₅ and monolayer WSe₂, with two interfaces", "formula": "W12B14H8O91Se24Si33", "method": "A stack is periodic, with one perfect trigonal prismatic sheet of 12 formula units between the two faces of a film of the insulator. The film was melted and quenched alone by the learned potential PET-MAD, with every mass set to 25 u, and four hydrogens on each face, which extra anions balance (two H₂O in an oxide). Restraints kept it within 21 Å, the anions apart, and each hydrogen on an anion near its face. That potential, with D3's dispersion, laid the sheet on the film and set the stack's height. Then r²SCAN+rVV10 relaxed its atoms for up to about eight steps at Γ, and r²SCAN at one other k-point lined up the sheet and the film's middle by the potentials at their atoms. The insulator's edges are medians over 6 cells of the glass alone, which PET-MAD quenched and r²SCAN relaxed. They are from PBE0 with 1/ε∞ of exact exchange, in one snapshot of PET-MAD's zero-point and 300 K vibrations. The sheet is cut from the 2H crystal, as r²SCAN+rVV10 relaxes that. Its edges are the free sheet's in HSE06, each moved as spin–orbit coupling moves r²SCAN's. The code is our DFT code, but for the crystal, the spin–orbit shifts and the glass's ε∞, which are VASP's.", "check_against_measurements": {"summary": "This method failed its check, against 20 barriers for holes by photoemission on MoS₂ and WS₂ of one or more layers. A change of insulator was 1.31 eV off (root mean square), where 0.5 was allowed and predicting no change gives 1.28. The values were 1.0 eV off, and the worst, one each of TiO₂ and ZnO, 2.5 eV. Three changes of channel on silica were 0.95 eV off, against 0.57. Six conduction edges by internal photoemission were from 0.4 eV too low to 1.4 eV too high. These figures are from before hydrogen was tethered to the anions in the melt. The channel's gap, which the barrier for electrons subtracts, is unchecked, as are the density, the permittivity and the bonds.", "properties": {}}, "caveats": ["The barriers rest on the dipoles of the film's faces, which the potential and the assumed amount of hydrogen set, and the standard errors leave that out. The potential feels no long-range field, and nothing keeps a film unpolarised. So a stack's barriers are for the film's middle, between faces whose own can differ by 2 eV. An insulator that is grown on a sheet may meet it quite differently, and its screening of the sheet's gap isn't included.", "A stack has a gap if r²SCAN gives it over 0.3 eV at its one k-point. The others are averaged in, and the mean is unsound if they are the majority.", "By our own rule, a cell is partly crystallised if its cations' strongest Bragg peak is over half a perfect crystal's. Glassy ones have 0.15 to 0.4 of it, and some lie between.", "The hybrid's gaps of these glasses can miss those of real films by about 2 eV either way. Silica's is 9.9 eV against a measured 8.9 (Afanas'ev and Stesmans, 2000).", "The quick quench leaves defects in some films, such as molecules of water, or silicon with under four anions."], "against_photoemission": "This very pair wasn't compared. In the check's SiO₂ on multilayer WSe₂, the insulator's conduction edge over the channel's valence edge is 0.41 eV below one group's measured value. This design may miss by another amount.", "this_stack": {"electron_barrier_ev": 2.575, "hole_barrier_ev": 5.938, "r2scan_gap_at_one_k_point_ev": 1.279}, "mean_of_all_stacks": {"electron_barrier_ev": 2.28, "hole_barrier_ev": 6.232, "percent_with_a_gap": 81.25}, "partly_crystallised": false, "strongest_bragg_peak_of_the_cations": 0.209, "closest_pair_across_without_hydrogen": {"atoms": "Se–O", "angstrom": 3.17}, "hydrogens_on_no_anion": 0, "oxygens_with_two_or_more_hydrogens": 1, "silicons_with_under_four_anions": 0, "quench_ps": 13.8, "structure_from_learned_potential": {"lattice_angstrom": [[11.424, 0.0, 0.0], [-5.712, 9.894, 0.0], [0.0, 0.0, 28.026]], "sites_fractional": [["W", 0.1501, 0.6556, 0.064], ["Se", 0.8174, 0.3233, 0.0033], ["Se", 0.818, 0.3238, 0.1223], ["W", 0.3183, 0.9917, 0.064], ["Se", 0.9853, 0.657, 0.0041], ["Se", 0.9839, 0.6568, 0.1222], ["W", 0.1511, 0.1574, 0.0628], ["Se", 0.8182, 0.824, 0.0042], ["Se", 0.818, 0.8241, 0.1225], ["W", 0.3178, 0.4905, 0.0632], ["Se", 0.9842, 0.1569, 0.0035], ["Se", 0.9837, 0.1567, 0.1218], ["W", 0.485, 0.8238, 0.064], ["Se", 0.1512, 0.4907, 0.0041], ["Se", 0.1506, 0.4889, 0.1228], ["W", 0.4855, 0.324, 0.0631], ["Se", 0.1521, 0.9904, 0.004], ["Se", 0.1506, 0.9917, 0.1225], ["W", 0.6513, 0.6569, 0.0633], ["Se", 0.3186, 0.3241, 0.0037], ["Se", 0.3182, 0.3239, 0.1221], ["W", 0.8171, 0.9904, 0.063], ["Se", 0.4848, 0.6576, 0.0042], ["Se", 0.4844, 0.6564, 0.1228], ["W", 0.6513, 0.1574, 0.0631], ["Se", 0.3163, 0.8227, 0.0061], ["Se", 0.3177, 0.8237, 0.1231], ["W", 0.8178, 0.4899, 0.063], ["Se", 0.4844, 0.1566, 0.0039], ["Se", 0.4858, 0.1583, 0.1229], ["W", 0.9849, 0.824, 0.0633], ["Se", 0.6516, 0.4906, 0.0037], ["Se", 0.652, 0.4907, 0.1225], ["W", 0.9839, 0.3235, 0.0629], ["Se", 0.6502, 0.9901, 0.0039], ["Se", 0.6516, 0.991, 0.1229], ["O", 0.5965, 0.7911, 0.3743], ["O", 0.8292, 0.4138, 0.7714], ["O", 0.1336, 0.984, 0.5323], ["O", 0.1449, 0.4304, 0.4651], ["B", 0.4703, 0.5085, 0.5174], ["Si", 0.672, 0.2877, 0.4268], ["O", 0.9758, 0.785, 0.7244], ["O", 0.8774, 0.6942, 0.8109], ["O", 0.7016, 0.1982, 0.2845], ["O", 0.3559, 0.069, 0.8706], ["O", 0.671, 0.4082, 0.715], ["Si", 0.1019, 0.2753, 0.4542], ["O", 0.214, 0.6805, 0.8526], ["O", 0.0286, 0.6055, 0.2758], ["O", 0.7834, 0.6857, 0.4734], ["O", 0.9275, 0.0745, 0.6972], ["O", 0.9413, 0.1694, 0.4591], ["B", 0.0177, 0.7388, 0.6873], ["Si", 0.8154, 0.8034, 0.5118], ["O", 0.234, 0.6722, 0.4983], ["O", 0.3438, 0.3406, 0.3308], ["Si", 0.668, 0.5421, 0.4503], ["O", 0.3323, 0.9207, 0.707], ["O", 0.1076, 0.6944, 0.6914], ["O", 0.4756, 0.0562, 0.518], ["Si", 0.2171, 0.1123, 0.4956], ["O", 0.3678, 0.7815, 0.3578], ["Si", 0.6644, 0.1466, 0.339], ["Si", 0.4326, 0.6932, 0.3773], ["Si", 0.0744, 0.2987, 0.2616], ["B", 0.0759, 0.5754, 0.8474], ["O", 0.2598, 0.4999, 0.6129], ["Si", 0.0048, 0.8111, 0.7814], ["B", 0.3625, 0.1886, 0.8574], ["Si", 0.1685, 0.3415, 0.626], ["Si", 0.5245, 0.08, 0.4627], ["O", 0.5024, 0.0498, 0.3437], ["O", 0.1215, 0.2206, 0.2246], ["Si", 0.1907, 0.2412, 0.3498], ["O", 0.6239, 0.5586, 0.3975], ["Si", 0.3423, 0.0646, 0.714], ["O", 0.1703, 0.4593, 0.2535], ["O", 0.264, 0.0945, 0.6714], ["O", 0.5061, 0.7107, 0.6091], ["O", 0.3418, 0.7138, 0.6691], ["O", 0.9652, 0.2921, 0.75], ["Si", 0.3468, 0.6602, 0.6171], ["O", 0.2825, 0.7074, 0.7578], ["O", 0.1325, 0.3244, 0.6813], ["O", 0.8869, 0.6345, 0.2286], ["Si", 0.0278, 0.7449, 0.2571], ["O", 0.1738, 0.0926, 0.3527], ["O", 0.1562, 0.8412, 0.2241], ["O", 0.6114, 0.1003, 0.8715], ["Si", 0.4754, 0.1845, 0.5448], ["O", 0.691, 0.1762, 0.4592], ["Si", 0.8983, 0.2506, 0.5663], ["Si", 0.9095, 0.8141, 0.3409], ["O", 0.8834, 0.9531, 0.4901], ["O", 0.0026, 0.8564, 0.3885], ["O", 0.5007, 0.1804, 0.7119], ["Si", 0.395, 0.9262, 0.3768], ["O", 0.709, 0.4804, 0.8654], ["Si", 0.2653, 0.7585, 0.7057], ["Si", 0.7793, 0.3717, 0.5654], ["B", 0.9082, 0.5356, 0.2491], ["O", 0.3701, 0.2072, 0.513], ["B", 0.8893, 0.0781, 0.4961], ["O", 0.3961, 0.8764, 0.9049], ["O", 0.5617, 0.529, 0.3176], ["O", 0.8979, 0.3705, 0.5316], ["O", 0.5247, 0.5162, 0.5619], ["B", 0.705, 0.3917, 0.7609], ["O", 0.7244, 0.6729, 0.6176], ["O", 0.0078, 0.8375, 0.2954], ["O", 0.0821, 0.2459, 0.3145], ["O", 0.1613, 0.2165, 0.4946], ["O", 0.2533, 0.9215, 0.3755], ["Si", 0.3511, 0.218, 0.6349], ["O", 0.6303, 0.8728, 0.2856], ["O", 0.4018, 0.9126, 0.8157], ["O", 0.1361, 0.7998, 0.7947], ["O", 0.9149, 0.2511, 0.2538], ["O", 0.8489, 0.1078, 0.5379], ["B", 0.6616, 0.5821, 0.3507], ["O", 0.414, 0.1542, 0.5974], ["O", 0.2784, 0.0746, 0.7636], ["Si", 0.1581, 0.9805, 0.3911], ["O", 0.9252, 0.7842, 0.5523], ["O", 0.1267, 0.7697, 0.5422], ["O", 0.5055, 0.1964, 0.4332], ["B", 0.5513, 0.3112, 0.6964], ["O", 0.604, 0.3539, 0.7945], ["O", 0.8424, 0.9085, 0.3377], ["O", 0.6282, 0.3133, 0.5438], ["O", 0.0538, 0.4795, 0.8157], ["O", 0.9713, 0.7388, 0.6416], ["O", 0.7285, 0.4397, 0.4466], ["O", 0.379, 0.6425, 0.4309], ["O", 0.6844, 0.7722, 0.5418], ["O", 0.1351, 0.2046, 0.7603], ["Si", 0.7013, 0.9088, 0.3379], ["O", 0.8463, 0.2479, 0.8369], ["B", 0.428, 0.4764, 0.3312], ["Si", 0.2617, 0.7769, 0.8043], ["O", 0.1633, 0.2775, 0.4026], ["O", 0.795, 0.656, 0.3386], ["Si", 0.858, 0.6696, 0.6024], ["Si", 0.1704, 0.1077, 0.7897], ["O", 0.7341, 0.0586, 0.3547], ["Si", 0.46, 0.0134, 0.8615], ["O", 0.48, 0.3085, 0.8657], ["O", 0.7175, 0.2819, 0.3724], ["B", 0.8186, 0.2852, 0.2616], ["B", 0.2203, 0.7239, 0.5403], ["O", 0.4823, 0.3405, 0.6625], ["Si", 0.9165, 0.3475, 0.7936], ["O", 0.0354, 0.9591, 0.7984], ["O", 0.3808, 0.5598, 0.3448], ["Si", 0.2822, 0.5715, 0.4761], ["O", 0.2886, 0.7296, 0.5803], ["B", 0.6, 0.3798, 0.8418], ["O", 0.8281, 0.4022, 0.2441], ["Si", 0.029, 0.212, 0.7214], ["O", 0.1983, 0.041, 0.4444], ["O", 0.8533, 0.7121, 0.9045], ["O", 0.2565, 0.2691, 0.6109], ["Si", 0.6036, 0.6659, 0.5853], ["O", 0.453, 0.943, 0.4318], ["O", 0.3685, 0.5375, 0.5141], ["B", 0.0757, 0.8516, 0.5418], ["O", 0.7843, 0.2585, 0.6015], ["O", 0.8289, 0.5244, 0.5842], ["Si", 0.8542, 0.6159, 0.8616], ["O", 0.0373, 0.2857, 0.5912], ["O", 0.2496, 0.1838, 0.8389], ["O", 0.5275, 0.4839, 0.4789], ["O", 0.979, 0.5881, 0.8717], ["H", 0.6757, 0.9374, 0.2605], ["H", 0.1968, 0.9363, 0.2307], ["H", 0.1438, 0.521, 0.2667], ["H", 0.1805, 0.2742, 0.1991], ["H", 0.9212, 0.8059, 0.9018], ["H", 0.7505, 0.1872, 0.8474], ["H", 0.4695, 0.864, 0.9158], ["H", 0.3197, 0.7888, 0.8915]]}, "structure_after_r2scan": {"lattice_angstrom": [[11.424, 0.0, 0.0], [-5.712, 9.894, 0.0], [0.0, 0.0, 28.026]], "sites_fractional": [["W", 0.064, 0.5685, 0.0609], ["Se", 0.7315, 0.2361, 0.0011], ["Se", 0.7322, 0.2368, 0.1208], ["W", 0.2316, 0.9031, 0.0612], ["Se", 0.8978, 0.5692, 0.001], ["Se", 0.8979, 0.5688, 0.1201], ["W", 0.0644, 0.0691, 0.0607], ["Se", 0.7316, 0.736, 0.0015], ["Se", 0.7322, 0.7359, 0.1209], ["W", 0.2316, 0.4037, 0.0607], ["Se", 0.8982, 0.0693, 0.0012], ["Se", 0.8989, 0.0698, 0.1208], ["W", 0.3972, 0.7351, 0.0613], ["Se", 0.0642, 0.4024, 0.001], ["Se", 0.0645, 0.4025, 0.1205], ["W", 0.3998, 0.2373, 0.061], ["Se", 0.065, 0.9026, 0.0012], ["Se", 0.0645, 0.9029, 0.1205], ["W", 0.565, 0.5697, 0.0611], ["Se", 0.2322, 0.2365, 0.0013], ["Se", 0.2321, 0.2366, 0.1195], ["W", 0.733, 0.9028, 0.0613], ["Se", 0.3986, 0.5699, 0.0013], ["Se", 0.3979, 0.5691, 0.1208], ["W", 0.5652, 0.0707, 0.0613], ["Se", 0.2302, 0.7351, 0.0018], ["Se", 0.2305, 0.7354, 0.1207], ["W", 0.7317, 0.4027, 0.0608], ["Se", 0.3986, 0.0709, 0.0018], ["Se", 0.3982, 0.0699, 0.1208], ["W", 0.8982, 0.7358, 0.0608], ["Se", 0.5656, 0.4037, 0.0011], ["Se", 0.5659, 0.4035, 0.1207], ["W", 0.898, 0.2358, 0.0609], ["Se", 0.5657, 0.903, 0.0026], ["Se", 0.5651, 0.9028, 0.1206], ["O", 0.6216, 0.8276, 0.3756], ["O", 0.8406, 0.4163, 0.776], ["O", 0.1619, 0.0121, 0.5333], ["O", 0.1758, 0.4621, 0.4688], ["B", 0.5032, 0.541, 0.5184], ["Si", 0.6993, 0.317, 0.4265], ["O", 0.9916, 0.7933, 0.7247], ["O", 0.8851, 0.6985, 0.81], ["O", 0.7221, 0.2389, 0.2836], ["O", 0.3581, 0.08, 0.8674], ["O", 0.6878, 0.4109, 0.7171], ["Si", 0.1313, 0.307, 0.4569], ["O", 0.2122, 0.676, 0.8551], ["O", 0.0581, 0.6394, 0.2759], ["O", 0.8128, 0.7148, 0.4757], ["O", 0.9562, 0.1168, 0.6802], ["O", 0.9712, 0.1997, 0.4623], ["B", 0.0385, 0.7495, 0.6887], ["Si", 0.8458, 0.8329, 0.514], ["O", 0.2672, 0.7057, 0.5014], ["O", 0.3699, 0.3732, 0.3333], ["Si", 0.6981, 0.5726, 0.4514], ["O", 0.3456, 0.925, 0.7082], ["O", 0.1229, 0.6988, 0.6936], ["O", 0.503, 0.0813, 0.5171], ["Si", 0.245, 0.1406, 0.4967], ["O", 0.3902, 0.8118, 0.3571], ["Si", 0.6894, 0.1795, 0.3371], ["Si", 0.4577, 0.7268, 0.3776], ["Si", 0.0945, 0.3268, 0.2629], ["B", 0.0764, 0.5687, 0.8498], ["O", 0.2996, 0.5211, 0.6103], ["Si", 0.0152, 0.8168, 0.7824], ["B", 0.3677, 0.2009, 0.8548], ["Si", 0.2002, 0.3648, 0.6263], ["Si", 0.5517, 0.1087, 0.462], ["O", 0.5279, 0.0803, 0.3427], ["O", 0.1278, 0.2332, 0.2289], ["Si", 0.2155, 0.2754, 0.3516], ["O", 0.6561, 0.5951, 0.3991], ["Si", 0.3544, 0.0688, 0.7143], ["O", 0.1956, 0.4849, 0.2518], ["O", 0.2825, 0.1005, 0.6698], ["O", 0.536, 0.7407, 0.6114], ["O", 0.3578, 0.7172, 0.6731], ["O", 0.9896, 0.3142, 0.7453], ["Si", 0.3743, 0.6796, 0.6197], ["O", 0.2925, 0.7116, 0.7616], ["O", 0.1738, 0.3604, 0.682], ["O", 0.9273, 0.677, 0.2261], ["Si", 0.0643, 0.7821, 0.2573], ["O", 0.1963, 0.1257, 0.3543], ["O", 0.2012, 0.8779, 0.2287], ["O", 0.6159, 0.1204, 0.8713], ["Si", 0.5019, 0.2074, 0.5452], ["O", 0.7181, 0.2044, 0.4582], ["Si", 0.9262, 0.276, 0.5693], ["Si", 0.9363, 0.845, 0.3405], ["O", 0.9136, 0.9821, 0.4919], ["O", 0.0279, 0.8875, 0.3888], ["O", 0.5127, 0.185, 0.7142], ["Si", 0.4197, 0.9576, 0.3757], ["O", 0.7128, 0.4941, 0.8667], ["Si", 0.28, 0.7627, 0.7092], ["Si", 0.8058, 0.3955, 0.5666], ["B", 0.9403, 0.5738, 0.2473], ["O", 0.3991, 0.2335, 0.5133], ["B", 0.9188, 0.1068, 0.4989], ["O", 0.4002, 0.9, 0.9107], ["O", 0.5889, 0.5595, 0.3196], ["O", 0.9226, 0.3923, 0.5329], ["O", 0.5564, 0.5481, 0.5629], ["B", 0.7178, 0.3957, 0.7639], ["O", 0.7541, 0.6993, 0.6193], ["O", 0.0359, 0.8697, 0.2957], ["O", 0.1085, 0.2837, 0.3169], ["O", 0.1921, 0.2469, 0.4963], ["O", 0.2793, 0.9558, 0.3749], ["Si", 0.3708, 0.2287, 0.6355], ["O", 0.6491, 0.8921, 0.2862], ["O", 0.4058, 0.9117, 0.8212], ["O", 0.1453, 0.8046, 0.7963], ["O", 0.9366, 0.2859, 0.2578], ["O", 0.8761, 0.1333, 0.5405], ["B", 0.6904, 0.6141, 0.3519], ["O", 0.4368, 0.1696, 0.597], ["O", 0.283, 0.0765, 0.7621], ["Si", 0.1828, 0.0124, 0.3915], ["O", 0.9556, 0.8119, 0.554], ["O", 0.1606, 0.8022, 0.5459], ["O", 0.5329, 0.2266, 0.4334], ["B", 0.5672, 0.316, 0.6986], ["O", 0.6153, 0.3621, 0.7962], ["O", 0.8661, 0.9369, 0.3375], ["O", 0.6544, 0.336, 0.545], ["O", 0.0555, 0.4646, 0.8221], ["O", 0.0013, 0.7573, 0.6419], ["O", 0.7572, 0.4691, 0.4465], ["O", 0.4031, 0.6756, 0.4311], ["O", 0.7158, 0.8032, 0.5442], ["O", 0.1378, 0.2033, 0.7549], ["Si", 0.7258, 0.9388, 0.3371], ["O", 0.8442, 0.2122, 0.8238], ["B", 0.4553, 0.5086, 0.3328], ["Si", 0.2665, 0.7768, 0.8087], ["O", 0.1912, 0.3122, 0.4048], ["O", 0.8229, 0.6866, 0.3388], ["Si", 0.8861, 0.6941, 0.6035], ["Si", 0.1758, 0.1136, 0.7869], ["O", 0.7608, 0.0915, 0.3508], ["Si", 0.4644, 0.0251, 0.8632], ["O", 0.4837, 0.3205, 0.865], ["O", 0.7435, 0.3118, 0.3721], ["B", 0.8423, 0.3236, 0.2614], ["B", 0.2507, 0.7523, 0.5442], ["O", 0.5009, 0.348, 0.6643], ["Si", 0.9279, 0.3434, 0.7918], ["O", 0.0435, 0.9647, 0.7982], ["O", 0.4094, 0.5939, 0.3453], ["Si", 0.3129, 0.6048, 0.4778], ["O", 0.3138, 0.7513, 0.5846], ["B", 0.6064, 0.3908, 0.843], ["O", 0.8569, 0.4408, 0.2421], ["Si", 0.0492, 0.2331, 0.714], ["O", 0.2235, 0.0693, 0.4453], ["O", 0.8796, 0.7314, 0.9033], ["O", 0.2799, 0.2835, 0.6109], ["Si", 0.634, 0.6965, 0.5876], ["O", 0.4788, 0.9731, 0.4304], ["O", 0.406, 0.5757, 0.5139], ["B", 0.106, 0.8806, 0.5439], ["O", 0.8122, 0.2859, 0.6038], ["O", 0.8539, 0.5498, 0.5832], ["Si", 0.8625, 0.6241, 0.8618], ["O", 0.0704, 0.3187, 0.5911], ["O", 0.2572, 0.1978, 0.8346], ["O", 0.5581, 0.5115, 0.4803], ["O", 0.9766, 0.582, 0.8714], ["H", 0.6928, 0.9408, 0.2576], ["H", 0.2348, 0.9736, 0.2282], ["H", 0.1748, 0.5518, 0.2638], ["H", 0.1635, 0.263, 0.1972], ["H", 0.8869, 0.8146, 0.8926], ["H", 0.7589, 0.1826, 0.8418], ["H", 0.4687, 0.8993, 0.9318], ["H", 0.3305, 0.8075, 0.9017]]}, "definitions": "The barrier for holes is the channel's valence edge less the insulator's, and that for electrons is the insulator's conduction edge less the channel's. By our own rule, the glass's valence edge passes over one filled level for every 20 anions, which in oxides usually puts it 0.2 to 0.7 eV under the highest, and with nitrogen can put it further. Its conduction edge passes over up to as many empty levels that are spread over fewer than ten atoms.", "run_times": ["r²SCAN and HSE06 on the channel in our DFT code, 2 runs (3 to 12 atoms): 24 to 45 s each on 16 vCPUs (AMD EPYC, Intel Xeon).", "melt, quench and vibrations of the glass with PET-MAD, 6 runs (114 atoms): 1,410 to 1,624 s each on 4 vCPUs (Intel Xeon).", "r²SCAN relaxation of the glass in our DFT code, 6 runs (114 atoms): 111 to 487 s each on 16 vCPUs (AMD EPYC, Intel Xeon).", "levels of the glass in our DFT code, once with HSE06 and twice with dielectric-dependent PBE0, 6 runs (114 atoms): 190 to 343 s each on 16 vCPUs (AMD EPYC).", "melt and quench of the film with PET-MAD, 16 runs (146 atoms): 2,029 to 3,299 s each on 4 vCPUs (AMD EPYC).", "relaxation of the sheet on the film with PET-MAD and D3, 16 runs (182 atoms): 322 to 1,166 s each on 4 vCPUs (AMD EPYC, Intel Xeon).", "r²SCAN+rVV10 relaxation of the stack in our DFT code, 16 runs (182 atoms): 78 to 187 s each on 16 vCPUs (AMD EPYC, Intel Xeon)."]}